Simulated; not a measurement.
{"formula": "Cu2MgF6", "space_group": "Pnnm", "property": "magnetic ordering temperature, exchange couplings and magnons", "method": {"name": "r²SCAN+U (U = 3 eV on Cu) fit to collinear orders' energies, with a classical Monte Carlo", "program": "The DFT code and UppASD 6.0.2", "known_error": "Our tests had too few crystals with such spins to give its error."}, "notes": ["The couplings are from the energies of collinear orders, with the relaxed crystal held. 15 runs were made, in cells of up to 36 atoms. The k-meshes have 24 to 48 points.", "The Curie–Weiss temperature is much rougher than an ordering temperature, and can have the wrong sign where couplings compete.", "With the same couplings, quantum spins S would have mean-field and Curie–Weiss temperatures (S + 1)/S times as large as these classical ones.", "With a U the couplings and magnons may still be too strong. Classical spins order too low, which can hide that in the temperature.", "The remaining notes are on the crystal's structure and ground state.", "In our tests on five chlorides and bromides, the gap in r²SCAN with a U was up to 1.5 eV too narrow. We have tested no fluoride, whose gap may be several eV too narrow.", "r²SCAN+U can choose the wrong magnetic order, or give one to a crystal that really has none."], "structure": {"cell": {"a": 4.575, "b": 5.538, "c": 8.388}, "sites": [["Cu", "4e", 0, 0, 0.1809], ["Mg", "2c", 0, 0.5, 0], ["F", "4g", 0.1873, 0.1678, 0], ["F", "8h", 0.25, 0.1418, 0.3338]], "relaxed_in": "r²SCAN+U (U = 3 eV on Cu)", "starting_structure": "a calculated one from the Alexandria database"}, "values": {"neel_temperature_K": null}, "ground_state": {"method": "r²SCAN+U", "program": "dft", "energy_above_hull_meV_per_atom": 46, "magnetic_order": "antiferromagnetic"}, "notes_on_the_results": {"notes": ["Without a U, this fit gave KCuF₃ five times its measured temperature, so with spins on Cu none of the figures below is given as a value.", "They are fitted to E = −Σ J e·e over pairs of unit vectors, so a positive J favours parallel spins. There are 7 couplings, out to 5.5 Å, which take in those of longer bonds. Of the couplings, 3 are too small to tell from none, and taken as none. The fit misses the energies by 0.01 meV per spin, where those energies span 5.4 meV per spin. The spins are Cu 1.0 μB, by the orders' net moments.", "The chief couplings in meV, each with the first atom's number of such neighbours and how their spins lie: Cu–Cu −2.74 (1 at 3.04 Å, opposed), +0.61 (4 at 3.77 Å, parallel), −0.21 (1 at 5.35 Å, opposed), +0.01 (4 at 5.52 Å, opposed).", "All of one atom's couplings add up to: Cu +5.33 meV. In such a sum each counts as positive where it favours this order. In the model, parallel spins lie 2.9 meV per spin above this order, with the structure held.", "In the model this order is stable against every small turn, so no spiral, canting or other order lies lower.", "In a classical Monte Carlo (UppASD) it orders at 12 K, against 21 K in mean field. The Curie–Weiss temperature is −1.8 K for these classical spins.", "Magnons, by UppASD's linear spin-wave theory without anisotropy: their band is 14 meV wide, and long waves travel at 2.8 km/s in the fastest direction and 1.8 in the slowest."]}, "run_times": {"this_property": ["r²SCAN+U single point, 6 runs (spin-polarised): from 22 s (18 atoms, 48 k-points) to 39 s (36 atoms, 24 k-points) on 4 vCPUs (AMD EPYC), summing to 3.0 min.", "r²SCAN+U single point, 9 runs (36 atoms, spin-polarised): from 12 s (24 k-points) to 18 s (32 k-points) on 16 vCPUs (AMD EPYC), summing to 2.3 min.", "UppASD, classical Heisenberg Monte Carlo temperature scan with the model's ground state and spin waves (4 spins and 20 couplings per cell, supercells of some thousands of spins): 20 s on 16 vCPUs (AMD EPYC).", "Together these used 55 vCPU-minutes."]}}